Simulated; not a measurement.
{"formula": "Ca3SnI8", "space_group": "R-3m", "property": "relaxed structure and formation energy", "method": {"name": "r²SCAN+rVV10", "program": "our DFT code", "known_error": "On layered crystals in our tests, it missed measured formation enthalpies by 0.08 eV per atom and volumes by 1.9% on average. Its competing phases and elements may have used any of our builds. Put on one zero, their energies agreed within 0.13 meV per atom in nine of ten, but about one magnetic run in fifty ended in another state."}, "notes": ["A learned potential took the relaxation's first steps, and DFT finished it. No distortion of lower symmetry was looked for, except any that an order of spins or orbitals brings, so the crystal may be unstable against one.", "The values with spin–orbit coupling rest on a further run, with no atom moved. All the others leave it out. In our tests on six compounds, our DFT code and VASP differed by 0.01 eV per atom on average in the coupling's effect on the formation energy.", "The hull is built from a list of measured and predicted phases of these elements, in the same method. Most of those were relaxed by a learned potential and then loosely by DFT, which in a few left the potential's cell as it was.", "A label such as Ca1 counts that element's sites, in the structure's order.", "The formation energy is relative to fcc Ca, grey Sn and solid I₂.", "The gap of a halide in r²SCAN+rVV10 is typically 25 to 35% too narrow, by our tests.", "With spin–orbit coupling a gap in r²SCAN+rVV10 is usually too narrow, so it needn't be nearer the real one than the gap without."], "values": {"formation_energy_eV_per_atom": -1.517, "energy_above_hull_meV_per_atom": 1, "cohesive_energy_eV_per_atom": 3.33, "band_gap_eV": 2.32, "gap_is_direct": false, "least_direct_gap_eV": 2.48, "density_g_per_cm3": 4.3, "volume_Å3_per_atom": 40.37, "magnetic_order": "none", "formation_energy_with_spin_orbit_eV_per_atom": -1.497, "band_gap_with_spin_orbit_eV": 2.15, "least_direct_gap_with_spin_orbit_eV": 2.25, "dimensions_of_bonding": 2, "is_polar": false, "nearest_neighbours_Å": {"Ca–I": 3.13, "Sn–I": 3.18}, "neighbours": {"Ca1 and Ca2": "6 I at 3.13 Å [CaI₆ octahedron]", "Sn": "6 I at 3.18 Å [SnI₆ octahedron]", "I1": "3 Sn at 3.18 Å", "I2, I3 and I4": "3 Ca at 3.13 Å"}, "lowest_mixture_of_other_formulas": [{"formula": "Ca2SnI6", "space_group": "P-31m", "share_of_atoms": 0.75, "formation_energy_eV_per_atom": -1.408, "structure_is_from": "Alexandria"}, {"formula": "CaI2", "space_group": "P-3m1", "share_of_atoms": 0.25, "formation_energy_eV_per_atom": -1.849, "structure_is_from": "the Materials Project"}], "energy_above_that_mixture_meV_per_atom": 1}, "structure": {"cell": {"a": 4.47, "c": 83.996}, "sites": [["Ca", "3a", 0, 0, 0], ["Ca", "6c", 0, 0, 0.083], ["Sn", "3b", 0, 0, 0.5], ["I", "6c", 0, 0, 0.1889], ["I", "6c", 0, 0, 0.2714], ["I", "6c", 0, 0, 0.3544], ["I", "6c", 0, 0, 0.4374]], "relaxed_in": "r²SCAN+rVV10", "before_relaxation": {"source": "a calculated one, made by putting other elements into a structure from the Materials Project or the Crystallography Open Database and relaxing it with the learned potential PET-OMat", "space_group": "R-3m", "cell": {"a": 4.561, "c": 89.505}, "sites": [["Ca", "3a", 0, 0, 0], ["Ca", "6c", 0, 0, 0.0833], ["Sn", "3b", 0, 0, 0.5], ["I", "6c", 0, 0, 0.1873], ["I", "6c", 0, 0, 0.2697], ["I", "6c", 0, 0, 0.3529], ["I", "6c", 0, 0, 0.4362]]}}, "notes_on_the_results": {"notes": ["Through its 6 I, each Ca shares edges with 6 Ca. Through its 6 I, Sn shares edges with 6 Sn.", "The strongest bonds, judged by their lengths, form layers, and the shortest contact between those is I–I at 4.26 Å.", "No other structure of this formula was found to lie lower.", "No moments survive from a start with parallel spins.", "The band gap is indirect, from a point near k = (0.09, 0.09, 1.12) to the zone-boundary point k = (0, 0, 1.5). At their nearest, the two edges' k-points lie 0.25 Å⁻¹ apart. The least direct gap lies at the zone-boundary point k = (0, 0, 1.5). Here k is in the reciprocal axes of the conventional cell."]}, "run_times": {"relaxation_and_ground_state": ["Our DFT code, r²SCAN+rVV10 single point, 2 runs (12 atoms, 25 k-points): 11 s and 30 s (spin-polarised) on 4 vCPUs (Intel Xeon).", "Our DFT code, r²SCAN+rVV10 relaxation (12 atoms, 25 k-points, 6 steps): 35 s on 4 vCPUs (Intel Xeon).", "Our DFT code, r²SCAN+rVV10 relaxation (12 atoms, 100 k-points, 2 steps): 6 s on 16 vCPUs (AMD EPYC).", "Our DFT code, r²SCAN+rVV10 single point with band energies (12 atoms, 25 k-points, bands at 30 k-points): 9 s on 16 vCPUs (Intel Xeon).", "Our DFT code, r²SCAN+rVV10 single point with band energies, 2 runs (12 atoms, 25 k-points): 21 s (bands at 14 k-points) and 21 s (bands at 15 k-points) on 4 vCPUs.", "Our DFT code, r²SCAN+rVV10+SOC single point with band energies, 2 runs (12 atoms, 25 k-points): 14 s (bands at 10 k-points) and 14 s (with a search for the band edges over many further k-points) on 16 vCPUs (AMD EPYC).", "Together these used 19 vCPU-minutes."]}}